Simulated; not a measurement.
{"step": "O2* → 2 O*", "covered_by": "acac*, 3 in the cell, or 1.8 a nm²", "abbreviations": {"acac": "acetylacetonate, C5H7O2"}, "face": "Ru(10-15)", "about": "Part of a network of reactions for the thermal atomic layer deposition of Ru on itself. The slab was cut from the crystal at rev-vdW-DF2's lattice (a = 2.711, c = 4.276 Å), and is 7.2 Å thick, with its lowest 50% of atoms held. It has narrow (0001) terraces, between steps of both close-packed sorts. In rev-vdW-DF2's tests of this slab with Cl, CO and an adatom, a finer k-mesh than the energies' moved an energy of adsorption by up to 0.01 eV (0.6%), a wider cell (where the site was the same) by 0.01 eV (0.6%), and more held layers by 0.13 eV (7.0%), where the percentages are of those energies' mean size.", "method": "Plane-wave PAW DFT in our DFT code. rev-vdW-DF2 made the structures and vibrations, from starts that learned potentials proposed, and r²SCAN+rVV10, optB88-vdW and RPBE are single points on those structures. optB88-vdW is close kin to rev-vdW-DF2, so their agreement shows little. RPBE has no dispersion, so it binds large fragments too weakly, to the slab and to each other. A star marks what is adsorbed. Energies are electronic, with no zero-point energy unless they say so. PET-MAD ran with D3 dispersion. The slab is Ru100, with its lowest 50 atoms held, in a cell of 1.69 nm² by 25 Å, with a dipole correction. Its k-mesh is 2×2 shifted for structures and 2×2 shifted for energies, which are extrapolated from a Gaussian smearing of 0.2 eV. Each energy had a search for lower electronic states. rev-vdW-DF2's also tested for a magnet, and the other methods have spin only where it found one. In a bond or a structure the slab's atoms are marked (s) and the layer's (l), and z is from the slab's highest atom under the layer alone. Atoms count as bonded within 1.22 times the sum of their covalent radii plus 0.1 Å, and hollows of different stacking aren't told apart. Wavenumbers are with the slab held still, so by the reduced mass the stretch of a bond to one of its atoms is too low, by up to about half where that atom is much the lighter. The layer is held still too, so the stretch of a heavy atom's bond to one of its light atoms can be several times too low. The layer's copies are spectators, and whatever the equation names is added to them. Every structure has that same count, which stay whole on the slab but are arranged anew, and its energy is taken against the layer alone, as its own search arranged it, which needn't be the lowest way. What is added can squeeze the spectators into the rest of a small cell, which can cost more than on a wide face at this coverage. Only a metal atom that is added, bare or in a complex, may bond to spectators, and not if one of its ligands is their like. Any other bond to one counts as another species, and so as another step. Whether such a layer would form, or last at a process's temperature, isn't tested here. Each reactant and product is at its lowest found, in a cell of its own with the whole layer. But O2* was sought by landing the free molecule, so a lower form may lie behind a barrier. A path may pass through such a form, and the values still count from the given one.", "the_layer_alone_in_rev-vdW-DF2": {"copies_by_their_bonds": {"C to 1 Ru (×2); O to 1 Ru; O to 2 Ru": 1, "O to 2 Ru (×2)": 1, "C to 1 Ru (×2); O to 1 Ru (×2)": 1}}, "search": "The learned potential PET-MAD began 18 scans and 40 guesses with the bonds half made, tried tops in 64 further arrangements of the spectators, and refined the lowest. DFT tried 4 of its lowest paths, and a lower one may exist. Moves between sites, of the spectators too, are taken to be faster than the step.", "known_errors": ["Against 15 barriers of small molecules on Ru, Rh, Ir and NiAl, derived from measurements (three are those of functionals that match molecular beams, one of them RPBE), the mean absolute error was 0.41 eV (46% of the mean size) in rev-vdW-DF2, 0.50 (55%) in r²SCAN+rVV10, 0.35 (39%) in optB88-vdW and 0.16 (18%) in RPBE. On average rev-vdW-DF2 put the 7 from the gas 0.56 eV (77%) too low, the 5 splittings on the surface 0.29 eV (31%) too low and the 3 recombinations 0.28 eV (22%) too high. In rev-vdW-DF2, 29 differences between them of over 0.2 eV (0.87 on average) were 58% off, and 86% had the right sign. So rev-vdW-DF2 missed our pass mark (0.2 eV and 25%, with differences under 50% off and 85% right in sign). RPBE met it. Trends between faces are barely tested. No measured case had a halogen, a precursor or a large ligand, or was on Mo or a silicide.", "That check is of clean faces. Among spectators only two values were checked, water's binding among O on Ru and CO's barrier to burning among O on Rh (with 0.44 of a layer, against the measured 0.5), and the mean absolute error was 0.18 eV (20% of the mean size) in rev-vdW-DF2, 0.33 (37%) in r²SCAN+rVV10, 0.18 (21%) in optB88-vdW and 0.27 (30%) in RPBE. These are too few for a pass.", "A lower arrangement may exist. A fragment that is no step's reactant has seldom had such a start.", "Of 161 random states and tops on covered faces, a search twice as long from another seed found one lower by over 0.1 eV for 29 (18%), by 1.12 eV at most, and only a higher one for 25. It found one for 1 of the 2 that had none.", "In 14 random cases with no spin in the narrower cells, VASP's r²SCAN+rVV10 gave the saddles' heights over their two ends within 0.008 eV of this program's on average (1.0% of their mean size), and 0.04 eV at worst."], "outcome": "On the lowest proposed path DFT found no saddle, and its start relaxed straight to the products. The top is no stationary point: DFT relaxed it with its reacting coordinates held where PET-MAD's path was highest, and with springs on any other bond within the adsorbate that was about to part.", "reaction_energy_eV": {"covered": {"rev-vdW-DF2": -6.78, "r²SCAN+rVV10": -7.09, "optB88-vdW": -6.63, "RPBE": -5.93, "range": "1.16 eV, 18% of their mean size (0.46 eV without RPBE)", "signs": "agree"}, "clean": {"rev-vdW-DF2": -3.57, "r²SCAN+rVV10": -3.83, "optB88-vdW": -3.57, "RPBE": -3.41}}, "in_rev-vdW-DF2": {"apart": {"O2*": "it lies clear of the slab", "O*": "O to 2 Ru"}, "along_the_path": {"top": {"eV_against_the_top_on_the_structures_mesh": 0.0, "parting_O1–O2_Å": 1.51, "bonded": "O to 1 Ru (×2)"}, "after": {"eV_against_the_top_on_the_structures_mesh": -1.51, "parting_O1–O2_Å": 2.93, "bonded": "O to 1 Ru (×2)"}}, "at_the_top": {"bonds_to_the_slab_Å": {"O1–Ru(s)": [1.88], "O2–Ru(s)": [1.88]}, "own_bonds_Å": {"O1–O2": 1.51}, "bader_charge_e": -0.87, "bader_charges_e": {"O1": -0.43, "O2": -0.44}, "work_function_eV": {"the_layer_alone": 4.04, "with_it": 4.25}, "wavenumbers_cm-1": "327i 97 229 246 535 551", "to_the_nearest_spectators_Å": ["O2–H(l) 3.02", "O1–O(l) 3.73", "O2–H(l) 3.99"], "structure_Å": "O1 0.00 0.00 1.76; O2 -0.71 1.34 1.76; Ru(s) 0.50 -0.38 -0.01; Ru(s) -0.76 1.96 -0.01; H(l) -3.71 1.60 1.53; O(l) 1.51 -3.41 1.91; H(l) 2.48 3.74 1.67"}}, "notes": ["O2* is bound differently on the clean face (O to 1 Ru (×2)), so the two faces' values are of unlike states.", "Some of the clean face's values are from a cell of another width.", "Where a top lies below the reactants or the products, the barrier is only the rise to the higher of those."], "doubts": ["The barrier to getting through the layer from the gas has no estimate here, and may be what limits this step.", "Some of these results are doubtful; see the notes after them."], "notes_on_the_results": {"doubts": ["In rev-vdW-DF2 4 of 5 starts of O2* didn't stay as they were. The lowest of those became 2 O*, 5.23 eV below the given state, which may be short-lived.", "On PET-MAD 22 of 56 starts of O2* broke up, so it may split where it reaches the slab, as most of those starts put it in a ready hole in the layer. Its state is only the lowest that stayed whole.", "In rev-vdW-DF2 2 of 3 starts of O2* on the clean face didn't stay as they were. The lowest of those became 2 O*, 2.82 eV below the given state, which may be short-lived.", "On PET-MAD 13 of 40 starts of O2* on the clean face broke up, so it may split as it lands. Its state is only the lowest that stayed whole."]}, "run_times": ["a search for a fragment's layers with the learned potential PET-MAD (240 atoms): 7,437 s on 16 vCPUs (AMD EPYC).", "anneals by molecular dynamics, and relaxations with a learned potential, and not DFT (142 atoms): 126 s on one shared H100.", "relaxations with a learned potential, and not DFT (142 atoms): 3 s on one shared H100.", "rev-vdW-DF2 relaxation of a slab in our DFT code, 4 runs (142 atoms): 330 to 714 s each on 16 vCPUs (AMD EPYC).", "rev-vdW-DF2 single point on a slab in our DFT code, with a search for lower electronic states, 4 runs (142 to 144 atoms): 78 to 812 s each on 16 vCPUs (AMD EPYC).", "a search for a fragment's poses with the learned potential PET-MAD (102 atoms): 340 s on 16 vCPUs (AMD EPYC).", "a search for a step's saddles with the learned potential PET-MAD, 2 runs (102 to 144 atoms): 1,234 to 2,461 s each on 16 vCPUs (Intel Xeon).", "a search for a fragment's poses among spectators with the learned potential PET-MAD (144 atoms): 1,477 s on 16 vCPUs (Intel Xeon).", "rev-vdW-DF2 search for a saddle and its ends in our DFT code, with the learned potential PET-MAD choosing the steps (144 atoms): 6,696 s on 16 vCPUs (Intel Xeon).", "r²SCAN+rVV10 single point on a slab in our DFT code, with a search for lower electronic states, 2 runs (142 to 144 atoms): 650 to 1,121 s each on 16 vCPUs (Intel Xeon).", "optB88-vdW single point on a slab in our DFT code, with a search for lower electronic states, 2 runs (142 to 144 atoms): 82 to 242 s each on 16 vCPUs (AMD EPYC, Intel Xeon).", "RPBE single point on a slab in our DFT code, with a search for lower electronic states, 2 runs (142 to 144 atoms): 53 to 64 s each on 16 vCPUs (AMD EPYC).", "rev-vdW-DF2 force constants of an adsorbate by finite differences in our DFT code (144 atoms): 959 s on 16 vCPUs (Intel Xeon)."]}